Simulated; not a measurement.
{"formula": "LiNbO3", "space_group": "R3c", "property": "a dopant's or impurity's charge states, levels and formation energy", "of": {"defect": "Ir on Li's site"}, "series": ["Guests on Li's site in LiNbO3 (R3c)", "Ir on Li's site in different crystals"], "results": {"r²SCAN": {"method": {"name": "r²SCAN supercell at one k-point, searched from several starting structures in PBEsol, corrected for its size, and set against HSE06's band edges, with the energies of the states that are stable or nearly so from a larger supercell of 190 atoms", "program": "VASP 6.6.1 for the supercells and the alignment of the band edges, and our DFT code for the host's permittivities, gap in HSE06 and competing phases, with our own scripts for the search, the relaxations and the size correction", "known_error": "As it's run here, against 33 measured levels of 4d and 5d metals on a site (21 in Si or Ge), this method was 0.18 eV off on average, or 14% of the gap (35% at worst), and mostly too high, where guessing mid-gap is 26% off. Any that it didn't find in the gap (5) count as at its edge. That passed our mark. The tests of the method as it's run here weren't blind: the calculation, and our rules for which values count, were refined after results on those cases had been seen, though nothing was fitted to them. Formation energies were checked only for 8 interstitial 3d metals in Si, and were 0.43 eV (16%) from measured ones on average, and mostly too low.", "formation_energies": "They are VASP's, all lowered by 0.16 eV, which is our DFT code's difference from it on single points at a charge of +2, each with its own elements. That is because VASP's PAW files here are lighter. At a charge of +6 the shifted energy still lies about 0.36 eV above our DFT code's."}, "values": {"host_band_gap_in_HSE06_eV": 5.03, "stable_charges": [6, 5, 4, 3, 2, -2], "further_charges_may_be_stable": true, "transition_levels": [{"charges": "+6/+5", "above_valence_band_eV": 0.46, "below_conduction_band_eV": 4.57}, {"charges": "+5/+4", "above_valence_band_eV": 1.48, "below_conduction_band_eV": 3.55}, {"charges": "+4/+3", "above_valence_band_eV": 1.88, "below_conduction_band_eV": 3.15}, {"charges": "+3/+2", "above_valence_band_eV": 2.23, "below_conduction_band_eV": 2.8}, {"charges": "+2/-2", "above_valence_band_eV": 4.0, "below_conduction_band_eV": 1.03}], "formation_energy_with_fermi_level_at_valence_band_top_eV": {"+6": -10.81, "+5": -10.35, "+4": -8.87, "+3": -6.99, "+2": -4.76, "0": 3.42, "-2": 11.25}, "formation_energy_with_fermi_level_in_mid_gap_eV": 0.27, "growth_for_these_energies": {"favours_the_defect": "most", "chemical_potentials_from_elements_at_0_K_eV": {"Ir": 0.0, "Li": -3.08}, "in_equilibrium_with": ["elemental Ir", "solid IrO₂ from the Materials Project", "solid LiNb₃O₈ from the Materials Project"]}, "unpaired_electrons": {"+6": 2, "+5": 3, "+4": 2, "+3": 1, "+2": 0, "-2": 0}, "capture_of_a_carrier": {"charge_before": 3, "captures": "electron", "zero_phonon_line_eV": 2.8, "relaxation_energy_eV": 0.76, "mean_phonon_energy_meV": 70, "huang_rhys_factor": 10.9, "classical_barrier_to_nonradiative_capture_eV": 1.36, "emission_peak_if_radiative_eV": 2.04, "emission_width_at_300_K_eV": 0.58}}, "bader_charges": {"method": "Bader's partition of r²SCAN's density in our DFT code, on VASP's structures and spins, in units of e. They are usually much smaller than formal charges.", "by_the_cell's_charge": {"+6": {"guest": 2.4, "atom_that_it_replaces": 0.91, "nearest_neighbours": [{"element": "O", "count": 6, "mean_charge": -1.02, "in_the_perfect_crystal": -1.26}]}, "+5": {"guest": 2.28, "atom_that_it_replaces": 0.91, "nearest_neighbours": [{"element": "O", "count": 6, "mean_charge": -1.08, "in_the_perfect_crystal": -1.26}]}, "+4": {"guest": 2.07, "atom_that_it_replaces": 0.91, "nearest_neighbours": [{"element": "O", "count": 6, "mean_charge": -1.13, "in_the_perfect_crystal": -1.26}]}, "+3": {"guest": 1.8, "atom_that_it_replaces": 0.91, "nearest_neighbours": [{"element": "O", "count": 6, "mean_charge": -1.17, "in_the_perfect_crystal": -1.26}]}, "+2": {"guest": 1.47, "atom_that_it_replaces": 0.91, "nearest_neighbours": [{"element": "O", "count": 6, "mean_charge": -1.19, "in_the_perfect_crystal": -1.26}]}, "−2": {"guest": 0.11, "atom_that_it_replaces": 0.91, "nearest_neighbours": [{"element": "O", "count": 3, "mean_charge": -1.2, "in_the_perfect_crystal": -1.26}]}}}, "second_code": {"method": "Our DFT code repeated the stable states in r²SCAN as single points on VASP's structures and spins, with its own PAW files and its own energies of the elements. It then searched each for a lower electronic state, with the spin free and the atoms held. The structures, the band edges, any change in a larger supercell and any hydrogen-like estimate are taken from the first calculation, so those aren't checked.", "levels_above_valence_band": {"(+6/+5)": {"VASP_eV": 0.46, "dft_eV": 0.56, "difference_as_percent_of_the_gap": 1.9}, "(+5/+4)": {"VASP_eV": 1.48, "dft_eV": 1.56, "difference_as_percent_of_the_gap": 1.7}, "(+4/+3)": {"VASP_eV": 1.88, "dft_eV": 1.96, "difference_as_percent_of_the_gap": 1.7}, "(+3/+2)": {"VASP_eV": 2.23, "dft_eV": 2.32, "difference_as_percent_of_the_gap": 1.8}}, "formation_energy_from_the_elements_in_mid_gap": {"VASP_eV": 3.5, "dft_eV": 3.35, "difference_as_percent": -4.5}, "search_by_charge": {"+6": "It found no state more than 0.05 eV lower.", "+5": "It found no state more than 0.05 eV lower.", "+4": "It found no state more than 0.05 eV lower.", "+3": "It found no state more than 0.05 eV lower.", "+2": "It found no state more than 0.05 eV lower.", "−2": "It found no state more than 0.05 eV lower."}}, "g0w0": {"method": "Our DFT code ran G₀W₀ from r²SCAN, without spin–orbit coupling, on the host's own cell, with a k-mesh of 3×3×3, and on the defect's closed shells, with the supercell's 80 sites and one k-point. A closed shell's quasiparticle gives the level with the atoms held, and our own code corrects that for the cell's size, taking its charge as a point. VASP's energy of the relaxation that follows is added where an electron leaves, and subtracted where one arrives. A level that takes several electrons at once is the mean of its steps. These levels weren't converged in the cell's size or checked against measurements, and a d or f level can depend strongly on the functional from which G₀W₀ starts.", "host's_gap_eV": 5.3, "levels": {"(+3/+2)": {"r²SCAN's_level_as_percent_of_HSE06's_gap": 44, "G₀W₀'s_level_above_its_valence_band_eV": 2.25, "as_percent_of_its_gap": 43, "steps": [{"from_charge": 2, "to_charge": 3, "G₀W₀'s_level_with_the_atoms_held_eV": 1.32, "r²SCAN's_relaxation_energy_eV": 0.9, "change_in_a_larger_supercell_eV": 0.04}]}}}}, "HSE06": {"method": {"name": "HSE06 supercell at one k-point, with the atoms relaxed from where r²SCAN left them after a search in PBEsol, and also from where the other hybrid did, and corrected for its size, with r²SCAN's changes of energy in a larger supercell of 190 atoms", "program": "Our DFT code, after the semilocal runs in VASP 6.6.1, with our own scripts for the search, the relaxations and the size correction", "known_error": "As it's run here, against 33 measured levels of 4d and 5d metals on a site (21 in Si or Ge), this method was 0.12 eV off on average, or 10% of the gap (32% at worst), and mostly too high, where guessing mid-gap is 26% off. Any that it didn't find in the gap (6) count as at its edge. That passed our mark. The tests of the method as it's run here weren't blind: the calculation, and our rules for which values count, were refined after results on those cases had been seen, though nothing was fitted to them."}, "values": {"host_band_gap_eV": 5.13, "stable_charges": [6, 5, 4, 3, 2, -2, -4], "further_charges_may_be_stable": true, "transition_levels": [{"charges": "+6/+5", "above_valence_band_eV": 0.37, "below_conduction_band_eV": 4.76}, {"charges": "+5/+4", "above_valence_band_eV": 1.21, "below_conduction_band_eV": 3.92}, {"charges": "+4/+3", "above_valence_band_eV": 1.81, "below_conduction_band_eV": 3.32}, {"charges": "+3/+2", "above_valence_band_eV": 2.26, "below_conduction_band_eV": 2.87}, {"charges": "+2/-2", "above_valence_band_eV": 4.23, "below_conduction_band_eV": 0.9}, {"charges": "-2/-4", "above_valence_band_eV": 4.72, "below_conduction_band_eV": 0.41}], "capture_of_a_carrier": {"charge_before": 3, "captures": "electron", "zero_phonon_line_eV": 2.87, "relaxation_energy_eV": 0.9, "mean_phonon_energy_meV": 75, "huang_rhys_factor": 12.0, "classical_barrier_to_nonradiative_capture_eV": 1.07, "emission_width_at_300_K_eV": 0.65}}}, "DD-RSH-CAM": {"method": {"name": "DD-RSH-CAM supercell at one k-point, with the atoms relaxed from where r²SCAN left them after a search in PBEsol, and also from where the other hybrid did, and corrected for its size, with r²SCAN's changes of energy in a larger supercell of 190 atoms", "program": "Our DFT code, after the semilocal runs in VASP 6.6.1, with our own scripts for the search, the relaxations and the size correction", "known_error": "As it's run here, against 31 measured levels of 4d and 5d metals on a site (21 in Si or Ge), this method was 0.17 eV off on average, or 13% of the gap (32% at worst), and mostly too high, where guessing mid-gap is 25% off. Any that it didn't find in the gap (6) count as at its edge. That passed our mark. It gave no value for 2 more. The tests of the method as it's run here weren't blind: the calculation, and our rules for which values count, were refined after results on those cases had been seen, though nothing was fitted to them."}, "values": {"host_band_gap_eV": 6.19, "stable_charges": [6, 5, 4, 3, 2, -2, -3, -4], "further_charges_may_be_stable": true, "transition_levels": [{"charges": "+6/+5", "above_valence_band_eV": 0.89, "below_conduction_band_eV": 5.31}, {"charges": "+5/+4", "above_valence_band_eV": 1.9, "below_conduction_band_eV": 4.3}, {"charges": "+4/+3", "above_valence_band_eV": 2.35, "below_conduction_band_eV": 3.84}, {"charges": "+3/+2", "above_valence_band_eV": 2.84, "below_conduction_band_eV": 3.35}, {"charges": "+2/-2", "above_valence_band_eV": 5.0, "below_conduction_band_eV": 1.2}, {"charges": "-2/-3", "above_valence_band_eV": 5.38, "below_conduction_band_eV": 0.81}, {"charges": "-3/-4", "above_valence_band_eV": 5.66, "below_conduction_band_eV": 0.53}], "capture_of_a_carrier": {"charge_before": 3, "captures": "electron", "zero_phonon_line_eV": 3.35, "relaxation_energy_eV": 0.98, "mean_phonon_energy_meV": 79, "huang_rhys_factor": 12.4, "classical_barrier_to_nonradiative_capture_eV": 1.45, "emission_peak_if_radiative_eV": 2.38, "emission_width_at_300_K_eV": 0.69}}}}, "formation_energy_from_the_elements_in_mid_gap": {"about": "The guest comes from its element at 0 K, and any atom that it replaces returns to its own, so no compound limits their chemical potentials. The Fermi level is in the middle of HSE06's gap, and each method has its own lowest charge there. The elements have r²SCAN's structures and magnetic orders in each method, but for weak moments and moves worth under 0.05 eV, and any change that r²SCAN found in a larger supercell is added in each. Unless it's noted otherwise, the r²SCAN and rev-vdW-DF2 values are VASP's, shifted by our DFT code's difference from it on single points in r²SCAN. The HSE06 value comes from the same code and supercells as its levels, with no dispersion forces. The rev-vdW-DF2 value comes from single points in VASP on r²SCAN's structures and spins, at each charge within 0.5 eV of the lowest in r²SCAN. HSE06's and rev-vdW-DF2's formation energies haven't been checked against measurements. HSE06's value rests on elemental Ir, and a hybrid is poorly suited to a metal with partly filled d bands.", "r²SCAN": {"program": "VASP, shifted towards our DFT code", "charge": 2, "energy_eV": 3.35}, "HSE06": {"program": "our DFT code", "charge": 2, "energy_eV": 3.04, "by_charge_with_fermi_level_at_valence_band_top_eV": {"+6": -7.76, "+5": -7.38, "+4": -6.17, "+3": -4.35, "+2": -2.09, "−2": 14.82, "−4": 24.26}}, "rev-vdW-DF2": {"program": "VASP, shifted towards our DFT code", "charge": 2, "energy_eV": 3.56}, "agreement": {"on_the_sign": "they agree", "spread_eV": 0.52, "spread_as_percent_of_the_mean_size": 16}}, "explaining_quantities": {"about": "These are for the first supercell, and the charges that came out stable, except those whose energy is only an estimate. Each functional relaxes from the last one's structure, and stops once it's predicted to gain under 8 meV more (16 in r²SCAN, after its first step), so distances may be a few hundredths of an Å off its own minimum, or still the last one's. One k-point can split bonds that should be equal, by as much as 6% for a soft centre in a narrow gap, and so a splitting of that size doesn't show a real distortion. A guest's move off its site may be false too. Orbitals are Kohn–Sham ones at the supercell's one k-point, which misses the band edges, and count from that functional's own valence-band top with no correction for the cell's charge, so they aren't transition levels. The nearest atoms needn't all be bonded.", "host_band_edges_on_r²SCAN's_structure_with_the_mean_potentials_aligned": {"r²SCAN": {"valence_band_top_eV": 0.0, "conduction_band_bottom_eV": 3.94}, "HSE06": {"valence_band_top_eV": -0.71, "conduction_band_bottom_eV": 4.32}}, "host_static_permittivity_in_r²SCAN_principal_values": [24.3, 39.6, 39.6], "r²SCAN": {"moments_and_shares": "within VASP's atomic spheres", "nearest_atoms_of_the_replaced_atom_Å": {"O": [2.03, 2.03, 2.03, 2.23, 2.23, 2.23]}, "by_charge": {"+6": {"nearest_atoms_Å": {"O": [1.85, 1.86, 1.91, 1.94, 1.98, 1.98]}, "guest_off_its_site_Å": 0.18, "largest_move_of_a_host_atom_Å": 0.29, "the_cell's_moment_μB": 2, "moment_on_the_guest_μB": 0.99, "highest_filled_orbital": {"eV": 0.11, "percent_on_the_guest": 29}, "lowest_empty_orbital": {"eV": 0.4, "percent_on_the_guest": 37}}, "+5": {"nearest_atoms_Å": {"O": [1.91, 1.91, 1.91, 1.98, 1.98]}, "guest_off_its_site_Å": 0.18, "largest_move_of_a_host_atom_Å": 0.21, "the_cell's_moment_μB": 3, "moment_on_the_guest_μB": 1.52, "highest_filled_orbital": {"eV": 0.17, "percent_on_the_guest": 32}, "lowest_empty_orbital": {"eV": 1.38, "percent_on_the_guest": 55}}, "+4": {"nearest_atoms_Å": {"O": [1.9, 1.96, 1.98, 2.0, 2.03, 2.03]}, "guest_off_its_site_Å": 0.19, "largest_move_of_a_host_atom_Å": 0.21, "the_cell's_moment_μB": 2, "moment_on_the_guest_μB": 1.16, "highest_filled_orbital": {"eV": 1.0, "percent_on_the_guest": 56}, "lowest_empty_orbital": {"eV": 1.58, "percent_on_the_guest": 60}}, "+3": {"nearest_atoms_Å": {"O": [1.98, 2.03, 2.06, 2.07]}, "guest_off_its_site_Å": 0.21, "largest_move_of_a_host_atom_Å": 0.18, "the_cell's_moment_μB": 1, "moment_on_the_guest_μB": 0.66, "highest_filled_orbital": {"eV": 1.27, "percent_on_the_guest": 63}, "lowest_empty_orbital": {"eV": 1.87, "percent_on_the_guest": 65}}, "+2": {"nearest_atoms_Å": {"O": [2.06, 2.06, 2.07, 2.07, 2.07, 2.07]}, "guest_off_its_site_Å": 0.27, "largest_move_of_a_host_atom_Å": 0.1, "the_cell's_moment_μB": 0, "highest_filled_orbital": {"eV": 1.44, "percent_on_the_guest": 68}, "lowest_empty_orbital": {"eV": 3.64, "percent_on_the_guest": 7}}, "-2": {"nearest_atoms_Å": {"O": [2.42, 2.83], "Nb": [2.5, 2.72]}, "guest_off_its_site_Å": 0.97, "largest_move_of_a_host_atom_Å": 0.58, "the_cell's_moment_μB": 0, "highest_filled_orbital": {"eV": 2.13, "percent_on_the_guest": 64}, "lowest_empty_orbital": {"eV": 3.75, "percent_on_the_guest": 2}}}}, "HSE06": {"moments_and_shares": "Hirshfeld's and Voronoi's, in our DFT code", "nearest_atoms_of_the_replaced_atom_Å": {"O": [2.06, 2.06, 2.06, 2.24, 2.25, 2.25]}, "by_charge": {"+6": {"nearest_atoms_Å": {"O": [1.8, 1.8, 1.88, 1.9, 1.95, 1.98]}, "guest_off_its_site_Å": 0.22, "largest_move_of_a_host_atom_Å": 0.39, "the_cell's_moment_μB": 2, "moment_on_the_guest_μB": 0.96, "highest_filled_orbital": {"eV": 0.07, "percent_on_the_guest": 20}, "lowest_empty_orbital": {"eV": 1.63, "percent_on_the_guest": 36}}, "+5": {"nearest_atoms_Å": {"O": [1.88, 1.88, 1.88, 1.96, 1.96]}, "guest_off_its_site_Å": 0.22, "largest_move_of_a_host_atom_Å": 0.28, "the_cell's_moment_μB": 3, "moment_on_the_guest_μB": 1.56, "highest_filled_orbital": {"eV": 0.13, "percent_on_the_guest": 24}, "lowest_empty_orbital": {"eV": 2.6, "percent_on_the_guest": 47}}, "+4": {"nearest_atoms_Å": {"O": [1.87, 1.95, 2.0, 2.02]}, "guest_off_its_site_Å": 0.23, "largest_move_of_a_host_atom_Å": 0.28, "the_cell's_moment_μB": 2, "moment_on_the_guest_μB": 1.2, "highest_filled_orbital": {"eV": 0.93, "percent_on_the_guest": 45}, "lowest_empty_orbital": {"eV": 2.92, "percent_on_the_guest": 53}}, "+3": {"nearest_atoms_Å": {"O": [1.96, 2.0, 2.03, 2.07]}, "guest_off_its_site_Å": 0.24, "largest_move_of_a_host_atom_Å": 0.17, "the_cell's_moment_μB": 1, "moment_on_the_guest_μB": 0.69, "highest_filled_orbital": {"eV": 1.26, "percent_on_the_guest": 52}, "lowest_empty_orbital": {"eV": 3.27, "percent_on_the_guest": 58}}, "+2": {"nearest_atoms_Å": {"O": [2.04, 2.04, 2.04, 2.07, 2.07, 2.07]}, "guest_off_its_site_Å": 0.28, "largest_move_of_a_host_atom_Å": 0.12, "the_cell's_moment_μB": 0, "highest_filled_orbital": {"eV": 1.57, "percent_on_the_guest": 57}, "lowest_empty_orbital": {"eV": 4.94, "percent_on_the_guest": 4}}, "-2": {"nearest_atoms_Å": {"O": [2.54, 2.8], "Nb": [2.47, 2.66]}, "guest_off_its_site_Å": 0.98, "largest_move_of_a_host_atom_Å": 0.46, "the_cell's_moment_μB": 0, "highest_filled_orbital": {"eV": 2.57, "percent_on_the_guest": 56}, "lowest_empty_orbital": {"eV": 5.03, "percent_on_the_guest": 2}}, "-4": {"nearest_atoms_Å": {"O": [2.02, 2.51, 2.79], "Nb": [2.65, 2.68]}, "guest_off_its_site_Å": 1.03, "largest_move_of_a_host_atom_Å": 0.68, "the_cell's_moment_μB": 0, "highest_filled_orbital": {"eV": 4.26, "percent_on_the_guest": 0}, "lowest_empty_orbital": {"eV": 5.02, "percent_on_the_guest": 2}}}}, "DD-RSH-CAM": {"moments_and_shares": "Hirshfeld's and Voronoi's, in our DFT code", "nearest_atoms_of_the_replaced_atom_Å": {"O": [2.08, 2.08, 2.08, 2.25, 2.26, 2.26]}, "by_charge": {"+6": {"nearest_atoms_Å": {"O": [1.82, 1.87, 1.92, 1.93, 1.93, 1.94]}, "guest_off_its_site_Å": 0.3, "largest_move_of_a_host_atom_Å": 0.35, "the_cell's_moment_μB": 2, "moment_on_the_guest_μB": 1.32, "highest_filled_orbital": {"eV": 0.02, "percent_on_the_guest": 6}, "lowest_empty_orbital": {"eV": 3.39, "percent_on_the_guest": 50}}, "+5": {"nearest_atoms_Å": {"O": [1.87, 1.87, 1.87, 1.95, 1.96, 1.96]}, "guest_off_its_site_Å": 0.22, "largest_move_of_a_host_atom_Å": 0.31, "the_cell's_moment_μB": 3, "moment_on_the_guest_μB": 1.6, "highest_filled_orbital": {"eV": 0.01, "percent_on_the_guest": 1}, "lowest_empty_orbital": {"eV": 3.79, "percent_on_the_guest": 47}}, "+4": {"nearest_atoms_Å": {"O": [1.85, 1.94, 1.95, 1.98, 2.02]}, "guest_off_its_site_Å": 0.25, "largest_move_of_a_host_atom_Å": 0.31, "the_cell's_moment_μB": 2, "moment_on_the_guest_μB": 1.25, "highest_filled_orbital": {"eV": 0.85, "percent_on_the_guest": 44}, "lowest_empty_orbital": {"eV": 4.08, "percent_on_the_guest": 55}}, "+3": {"nearest_atoms_Å": {"O": [1.95, 2.08]}, "guest_off_its_site_Å": 0.25, "largest_move_of_a_host_atom_Å": 0.19, "the_cell's_moment_μB": 1, "moment_on_the_guest_μB": 0.73, "highest_filled_orbital": {"eV": 1.19, "percent_on_the_guest": 51}, "lowest_empty_orbital": {"eV": 4.46, "percent_on_the_guest": 59}}, "+2": {"nearest_atoms_Å": {"O": [2.02, 2.03, 2.03, 2.09, 2.09, 2.09]}, "guest_off_its_site_Å": 0.29, "largest_move_of_a_host_atom_Å": 0.12, "the_cell's_moment_μB": 0, "highest_filled_orbital": {"eV": 1.54, "percent_on_the_guest": 56}, "lowest_empty_orbital": {"eV": 6.01, "percent_on_the_guest": 3}}, "-2": {"nearest_atoms_Å": {"O": [2.63, 2.8], "Nb": [2.44, 2.62]}, "guest_off_its_site_Å": 0.98, "largest_move_of_a_host_atom_Å": 0.4, "the_cell's_moment_μB": 0, "highest_filled_orbital": {"eV": 2.86, "percent_on_the_guest": 55}, "lowest_empty_orbital": {"eV": 6.09, "percent_on_the_guest": 2}}, "-3": {"nearest_atoms_Å": {"O": [2.0, 2.6, 2.79], "Nb": [2.55, 2.68]}, "guest_off_its_site_Å": 1.0, "largest_move_of_a_host_atom_Å": 0.49, "the_cell's_moment_μB": 1, "moment_on_the_guest_μB": 0.0, "highest_filled_orbital": {"eV": 3.89, "percent_on_the_guest": 0}, "lowest_empty_orbital": {"eV": 6.14, "percent_on_the_guest": 4}}, "-4": {"nearest_atoms_Å": {"O": [2.0, 2.62, 2.79], "Nb": [2.6, 2.66]}, "guest_off_its_site_Å": 1.03, "largest_move_of_a_host_atom_Å": 0.59, "the_cell's_moment_μB": 0, "highest_filled_orbital": {"eV": 4.74, "percent_on_the_guest": 0}, "lowest_empty_orbital": {"eV": 6.11, "percent_on_the_guest": 4}}}}}, "structure": {"host": {"relaxed_in": "r²SCAN", "relaxed_by": "our DFT code", "cell": {"a": 5.138, "c": 13.884}, "sites": [["Li", "6a", 0, 0, 0], ["Nb", "6a", 0, 0, 0.2181], ["O", "18b", 0.0448, 0.3435, 0.2812]], "starting_structure": "a measured one from the Crystallography Open Database"}, "defect_in_r²SCAN": {"supercell_vectors_Å": [[-5.138, -8.899, 0.0], [-10.275, 0.0, 0.0], [-5.138, -2.966, -9.256]], "the_16_nearest_atoms_from_the_guest_by_charge_Å": {"+6": [["O", -0.84, 1.37, -0.92], ["O", 1.63, -0.01, -0.89], ["O", -0.84, -1.45, -0.91], ["O", 0.6, -1.34, 1.26], ["O", -1.5, 0.12, 1.28], ["O", 0.85, 1.24, 1.29], ["Nb", -0.02, 0.02, 3.0], ["Nb", 2.76, 1.59, 0.47], ["Nb", -0.07, -3.2, 0.45], ["Nb", -2.77, 1.61, 0.48], ["O", 1.52, -2.79, -0.89], ["O", 1.64, 2.72, -0.91], ["O", -3.22, 0.08, -0.91], ["Li", 2.59, -1.51, 2.06], ["O", 0.65, 1.56, -3.23], ["Li", -0.03, 3.02, 2.05]], "+5": [["O", 1.68, 0.02, -0.9], ["O", -0.83, -1.46, -0.9], ["O", -0.86, 1.45, -0.9], ["O", 0.86, 1.24, 1.28], ["O", 0.64, -1.36, 1.29], ["O", -1.5, 0.12, 1.29], ["Nb", 0.0, 0.0, 2.99], ["Nb", -2.72, 1.62, 0.48], ["Nb", -0.04, -3.17, 0.48], ["Nb", 2.76, 1.55, 0.47], ["O", 1.53, -2.82, -0.91], ["O", 1.67, 2.74, -0.91], ["O", -3.22, 0.08, -0.92], ["Li", 2.6, -1.5, 2.06], ["Li", 0.0, 3.0, 2.07], ["Nb", 2.62, -1.65, -1.92]], "+4": [["O", 1.66, 0.03, -0.91], ["O", -1.5, 0.14, 1.25], ["O", -0.88, -1.51, -0.93], ["O", 0.64, -1.38, 1.3], ["O", -0.94, 1.54, -0.93], ["O", 0.86, 1.3, 1.3], ["Nb", 0.0, 0.03, 2.95], ["Nb", -0.07, -3.12, 0.46], ["Nb", 2.72, 1.58, 0.48], ["Nb", -2.7, 1.64, 0.44], ["O", 1.53, -2.81, -0.93], ["O", 1.66, 2.77, -0.93], ["O", -3.26, 0.1, -0.93], ["Nb", 0.04, 3.06, -1.87], ["Nb", -2.71, -1.43, -1.88], ["Nb", 2.6, -1.62, -1.92]], "+3": [["O", -0.87, 1.5, -0.95], ["O", 0.89, 1.24, 1.27], ["O", -0.85, -1.57, -0.93], ["O", 0.71, -1.41, 1.27], ["O", -1.56, 0.07, 1.34], ["O", 1.83, 0.01, -0.96], ["Nb", 0.01, -0.04, 2.92], ["Nb", -2.64, 1.54, 0.46], ["Nb", 2.76, 1.49, 0.43], ["Nb", -0.01, -3.14, 0.45], ["O", -3.21, 0.06, -0.97], ["O", 1.71, 2.75, -0.95], ["O", 1.57, -2.88, -0.97], ["Nb", -2.62, -1.49, -1.88], ["Nb", 2.6, -1.57, -1.86], ["Nb", 0.11, 3.03, -1.9]], "+2": [["O", 0.86, 1.36, 1.29], ["O", 0.76, -1.42, 1.29], ["O", 1.81, 0.02, -1.0], ["O", -0.88, -1.58, -1.0], ["O", -1.6, 0.05, 1.31], ["O", -0.92, 1.55, -1.02], ["Nb", 0.01, 0.0, 2.84], ["Nb", -2.6, 1.53, 0.4], ["Nb", -0.01, -3.04, 0.4], ["Nb", 2.66, 1.51, 0.4], ["O", -3.24, 0.08, -1.04], ["O", 1.7, 2.78, -1.02], ["O", 1.56, -2.85, -1.04], ["Nb", -2.62, -1.47, -1.93], ["Nb", 2.59, -1.54, -1.92], ["Nb", 0.05, 3.02, -1.93]], "-2": [["O", -1.6, 1.2, -0.18], ["O", 1.89, -0.69, 0.06], ["O", -0.99, -2.2, 0.04], ["Nb", -0.02, 2.33, -0.9], ["Nb", 2.21, 0.92, 1.29], ["O", 0.8, 0.86, 2.57], ["O", 0.79, 1.16, -2.52], ["Nb", -0.05, -0.5, -2.95], ["O", 1.76, 2.43, -0.01], ["O", -1.84, -0.74, -2.29], ["O", -1.76, -0.46, 2.52], ["Nb", -2.65, 0.86, 1.49], ["O", 0.62, -1.99, 2.4], ["O", 0.94, -2.0, -2.31], ["Li", 2.58, 0.97, -1.67], ["Li", -2.69, 0.96, -1.75]]}}}, "notes": {"on all the methods": ["Charges from +6 to −4 were calculated, in a supercell of 80 atoms whose images lie 10.3 Å apart. There, at one mean-value k-point, away from Γ, VASP relaxed 161 defect structures with PBEsol, and then, with r²SCAN, the best at each charge that the defect held. A relaxation stops, often at its first step in the second functional, once it is predicted to gain under 4 meV more in the first or 8 meV in the second (16 after its first step), and that gain is counted. One that runs out of steps may have up to 50 meV left. The size correction (after Kumagai and Oba) uses a static permittivity of 24 to 40 by axis. Of the structures in PBEsol, 88 began from random distortions, at charges of +6, +5, +4, +3, +2, +1, 0, −2, −3 and −4, and 17 of these came to no usable end. Where PBEsol left other forms near the best there, the lowest few were relaxed in r²SCAN too. Last, twelve in PBEsol began from the best structure of a nearby charge. That stage found no clearly lower state that is counted. Since the first supercell's size can decide between close structures, one more of them, at a charge of −2, was relaxed in r²SCAN in a larger one too. No clearly lower state came of that.", "Only the nearest neighbours are listed, so longer bonds may be left out.", "Every value leaves out spin–orbit coupling, which in r²SCAN narrows the host's gap by 0.04 eV (1%). It is strong in the 5d shell of Ir, so any level or spin that involves that shell is less sure.", "The host was relaxed with its symmetry kept. On a coarser k-mesh that both codes took, VASP's gap with the supercell's PAW files differs from our DFT code's in HSE06 by −0.108 eV (−2.2%), and in DD-RSH-CAM by −0.125 eV (−2.1%). The conduction-band bottom is set by our DFT code's gap, so depths below it from VASP's cells would change by as much against VASP's own.", "DD-RSH-CAM's share of exact exchange comes from the electronic permittivity in r²SCAN, and wasn't made self-consistent. Fitted to the screening in the random-phase approximation on r²SCAN's bands, its inverse range is 1.40 Å⁻¹.", "The search can still miss a lower structure. In 91 settled defects of a random sample, twelve further random starting structures at each charge that they held lowered the least energy at some Fermi level by over 0.1 eV in 11, in r²SCAN's first supercell. The median of those falls was 0.4 eV (17% of the gap), and the largest 1.9 eV. Counting unstable charges too, 27 of 424 states fell by over 0.1 eV. This record's values include no such further random structures.", "To scale any error here, 0.1 eV is 2% of this crystal's gap in HSE06. The tests and other runs of ours that the methods' notes cite mostly used earlier builds of the programs."], "on r²SCAN": ["Aligned by the mean electrostatic potential, HSE06's valence-band top lies 0.71 eV below r²SCAN's, and its conduction-band bottom 0.38 eV above r²SCAN's, whose gap is 3.94 eV with the supercell's settings. Unless it is said below, a deep level stays put while those edges move, so its depth changes by that edge's shift.", "With r²SCAN, VASP also relaxed the states that are stable or nearly so in a larger supercell, of 190 atoms whose images lie 13.7 Å apart, and corrected them likewise. That changed their energies by +0.25 eV at +6, +0.10 eV at +5, −0.04 eV at +4, −0.06 eV at +3, −0.02 eV at +2, +0.08 eV at +1, +0.03 eV at +1 with the electron trapped, +0.06 eV at 0 and −0.05 eV at −2. The results include those changes, while the structures and the relaxation that follows a capture are the first cell's. Any other charge takes the change of the nearest one that was repeated without a trapped carrier. Counting from the valence-band top, the first cell alone gave (+6/+5) at 0.60 eV; (+5/+4) at 1.63 eV; (+4/+3) at 1.90 eV; (+3/+2) at 2.19 eV; (+2/−2) unsettled at 4.01 eV. A still larger cell might move (+6/+5) and (+5/+4) by up to as much again, either way.", "The level (+2/−2) is where those two charges cross, but the charge −1 may be stable between them, since its hole might trap itself in so polar a crystal, and no distortion that would trap it was calculated. Whatever that state's energy, the charges 0 and −2 cross 3.92 eV above the valence-band top and 1.11 eV below the conduction-band bottom. The charge of +2 may not be stable at all, since the state at a charge of −1 may lie lower.", "At a charge of +2, it has 6 O at 2.07 Å, where Li had 6 O at 2.05 to 2.24 Å, and lies 0.3 Å off the site. At a charge of +3, with one unpaired electron and 67% of the atoms' spin on one Ir, it has 6 O at 1.98 to 2.07 Å, where Li had 6 O at 2.05 to 2.24 Å. At a charge of +4, with two unpaired electrons and 61% of the atoms' spin on one Ir, it has 6 O at 1.90 to 2.03 Å, where Li had 6 O at 2.05 to 2.24 Å.", "At a charge of 0 it or the atoms near it can rearrange, but the best such structure that was found misses being stable by 0.17 eV where it comes nearest: it has 5 O at 2.03 to 2.44 Å, where Li had 6 O at 2.05 to 2.24 Å (of which 1 O is now 2.81 Å away), and lies 0.3 Å off the site, and one O atom has moved 0.8 Å away from the defect's site.", "At a charge of +3 the defect can capture an electron from the conduction-band bottom, which frees 2.80 eV. The atoms then move, by 2.0 amu^½ Å in mass-weighted distance, and give 0.76 eV to phonons, so the emission peaks at 2.04 eV. Of that relaxation, 0.31 eV is the correction for the cell's size, mostly for the ions' polarisation beyond it. The motion and its forces are only those within the cell. By the forces that set off that motion, the phonons' mean energy is 70 meV, and so the Huang–Rhys factor is 11. That makes the band 0.55 eV wide at half its height in the cold, and 0.58 eV at 300 K. The two states' parabolas cross 1.4 eV up, which is the classical barrier to capture without light. Any error in HSE06's gap passes into these energies. Stiff modes rule the phonons' mean energy, so the Huang–Rhys factor is a lower bound. This isn't the light of a transition within Ir's own d or f shells, which wasn't calculated. The electron is taken from its band's edge, though by this method it first traps itself in this crystal, by 0.37 eV, which would lower the zero-phonon line by as much. In our tests of an earlier version of this method in GaN, emission peaks were 0.15 to 0.9 eV too low, or 4 to 26% of its gap.", "Where Ir has a partly filled d or f shell, its levels are less sure, since r²SCAN misplaces such a shell. At a charge of +6 the correction for the cell's size is 2.5 eV. It takes the charge as a point, and hasn't been tested here at so high a charge, so what rests on that state is less sure than usual. The search stops at a charge of +6, though the defect may have more electrons to lose. So a level may be missing, and the formation energy too high where the Fermi level is low.", "These further numbers aren't settled. States at a charge of −1, −3 and −4 aren't counted, since this method can't put a further, loosely held electron on the same footing as the trapped first one. If they are counted, then by r²SCAN's own states, at +6, +5, +4, +3, +2, +1, 0, −1, −2, −3 and −4, without the trapped one, the metastable (−1/−2) lies 1.81 eV below the conduction-band bottom, (+2/−2) lies 1.03 eV below the conduction-band bottom, (−2/−3) lies 0.33 eV below the conduction-band bottom and (−3/−4) lies 0.22 eV below the conduction-band bottom. A carrier in a wide orbital is counted from its band edge there, and moves with it from r²SCAN to HSE06. The energy of so spread an electron depends on the cell. At its one k-point, the perfect crystal's lowest empty level lies 0.00 eV above the conduction-band bottom.", "With the Fermi level at the valence-band top, the formation energy is −0.44 eV at a charge of +1. By these runs that charge is never stable.", "O₂ is taken as no richer than at 1000 K and 1 bar, and all else is at 0 K. With the Fermi level less than 2.38 eV above the valence-band top its energy is below zero, so it would form until it had pushed the Fermi level back.", "The size correction reaches 2.5 eV in the first supercell, so the energy at a charge of +6 and +5 is less sure. The level (+6/+5) lies inside r²SCAN's own valence band, and would leave the gap if it moved with that edge to HSE06's. By this method, the last hole at a charge of +6 is bound hardly more deeply, if at all, than one that traps itself in the perfect crystal, which gains 0.74 eV with its self-interaction avoided. So it may belong or pass to the host, and that charge may not be stable. Its structure at a charge of +6 isn't described here, and may differ by bonds that are broken or made. In such a compound of Nb, HSE06's gap may be too wide as well as too narrow, and the levels' depths err with it. The edges' error also passes into the formation energies of charged states, and of those with a shallow or localised carrier.", "The chemical potentials rest on energies at 0 K in r²SCAN, by our DFT code, of the elements, the host and any competing phases, each relaxed within its symmetry and searched for lower magnetic states in small cells. Those phases were picked from lists of known and predicted crystals by earlier calculations and learned potentials' estimates, so one may have been missed. Unmeasured cells that seem to be only the host with a little of the guest weren't counted."], "on HSE06": ["Our DFT code then relaxed the perfect cell and 13 of the defect's structures in HSE06, on the same lattice. The perfect cell's atoms moved by up to 0.06 Å, which gained 0.96 eV, and the defect's structures were given the same moves beforehand. The valence-band top and the gap of 5.13 eV are HSE06's by our DFT code for the crystal's own cell, whose atoms were relaxed likewise, but on a k-mesh and with its symmetry kept. That widened the gap by 0.10 eV.", "At each structure's end our DFT code searched for a lower electronic state, with the net spin free. The atoms were held in that search, so it can miss a state that is lower only once they have moved. For the states that count it found none more than 0.03 eV lower.", "At a charge of −3 the defect was also relaxed from the structure and spin that it has in DD-RSH-CAM, which gave no clearly lower state that it holds tightly.", "With r²SCAN, VASP also relaxed the states that are stable or nearly so in a larger supercell, of 190 atoms whose images lie 13.7 Å apart, and corrected them likewise. That changed their energies by +0.25 eV at +6, +0.10 eV at +5, −0.04 eV at +4, −0.06 eV at +3, −0.02 eV at +2, +0.03 eV at +1, +0.06 eV at 0 and −0.05 eV at −2. HSE06 wasn't run in that cell, and its energies at those charges are given the same changes. A still larger cell might move a level by up to as much again, either way. Any other charge takes the change of the nearest one that was repeated without a trapped carrier. Where its own electron is spread and not trapped, that state takes the change of the one without it.", "As the Fermi level rises through the gap, the defect's charge goes from +6 to +5, then +4, then +3, then +2, then −2, then −4. (+6/+5) lies 0.37 eV above the valence-band top and 4.76 eV below the conduction-band bottom. (+5/+4) lies 1.21 eV above the valence-band top and 3.92 eV below the conduction-band bottom. (+4/+3) lies 1.81 eV above the valence-band top and 3.32 eV below the conduction-band bottom. (+3/+2) lies 2.26 eV above the valence-band top and 2.87 eV below the conduction-band bottom. (+2/−2) lies 4.23 eV above the valence-band top and 0.90 eV below the conduction-band bottom. It takes more than one electron at once (negative U), and there the charge +1 lies 0.22 eV higher, 0 lies 0.14 eV higher and −1 lies 0.44 eV higher. (−2/−4) lies 4.72 eV above the valence-band top and 0.41 eV below the conduction-band bottom. It takes more than one electron at once, but there the charge −3 lies 0.00 eV higher, so near that a negative U isn't shown.", "Counting from the valence-band top, the study from r²SCAN's energies, in HSE06's gap of 5.03 eV on r²SCAN's structure, has (+6/+5) at 0.46 eV; (+5/+4) at 1.48 eV; (+4/+3) at 1.88 eV; (+3/+2) at 2.23 eV; (+2/−2) unsettled at 4.00 eV.", "At a charge of +2, it has 6 O at 2.04 to 2.07 Å, where Li had 6 O at 2.09 to 2.26 Å, and lies 0.3 Å off the site. At a charge of +3, with one unpaired electron and 68% of the atoms' spin on one Ir, it has 6 O at 1.96 to 2.07 Å, where Li had 6 O at 2.09 to 2.26 Å. At a charge of +4, with two unpaired electrons and 60% of the atoms' spin on one Ir, it has 6 O at 1.87 to 2.02 Å, where Li had 6 O at 2.09 to 2.26 Å. At a charge of +6, with two unpaired electrons and 67% of the atoms' spin on one Ir and one O, it has 6 O at 1.80 to 1.98 Å, where Li had 6 O at 2.09 to 2.26 Å.", "At a charge of 0 it can rearrange, but the best such structure that was found misses being stable by 0.14 eV where it comes nearest: it has 4 O at 2.04 to 2.08 Å, where Li had 6 O at 2.09 to 2.26 Å (of which 2 O are now 2.55 to 2.75 Å away), and lies 0.4 Å off the site, and one O atom has moved 0.8 Å away from the defect's site.", "The defect's own relaxation in HSE06 gained 0.40 eV at +6, 0.28 eV at +5, 0.22 eV at +4, 0.13 eV at +3, 0.08 eV at +2, 0.14 eV at +1, 0.12 eV at 0, 0.19 eV at −1, 0.14 eV at −2, 0.22 eV at −3 and 0.19 eV at −4.", "At a charge of +3 the defect can capture an electron from the conduction-band bottom, which frees 2.87 eV. Of that relaxation, 0.33 eV is the correction for the cell's size, mostly for the ions' polarisation beyond it. The motion and its forces are only those within the cell. By the forces that set off that motion, the phonons' mean energy is 75 meV, and so the Huang–Rhys factor is 12. That makes the band 0.61 eV wide at half its height in the cold, and 0.65 eV at 300 K. The two states' parabolas cross 1.1 eV up, which is the classical barrier to capture without light. Any error in HSE06's gap passes into these energies. Stiff modes rule the phonons' mean energy, so the Huang–Rhys factor is a lower bound. This isn't the light of a transition within Ir's own d or f shells, which wasn't calculated. This hybrid's light, as it's calculated here, wasn't checked against measurement.", "Where Ir has a partly filled d or f shell, its levels are less sure, since its starting structures and spins come from semilocal functionals, and a hybrid too can misplace such a shell. At a charge of +6 the correction for the cell's size is 1.1 eV. It takes the charge as a point, and hasn't been tested here at so high a charge, so what rests on that state is less sure than usual. The search stops at a charge of +6, though the defect may have more electrons to lose. So a level may be missing where the Fermi level is low.", "In the study in r²SCAN, the last hole at a charge of +6 is bound hardly more deeply, if at all, than one that traps itself in the perfect crystal, which gains 0.74 eV with its self-interaction avoided. So it may belong or pass to the host, and that charge may not be stable. In such a compound of Nb, HSE06's gap may be too wide as well as too narrow, and the levels' depths err with it.", "The search can miss holes that are trapped on separate anions, and the hybrid was given a further start for them only where its notes say so, on one choice of atoms. So a state with several holes may lie lower than any here, by some tenths of an eV or more, which would move or add levels on the valence band's side."], "on DD-RSH-CAM": ["Our DFT code then relaxed the perfect cell and 13 of the defect's structures in DD-RSH-CAM, on the same lattice. The perfect cell's atoms moved by up to 0.08 Å, which gained 1.75 eV, and the defect's structures were given the same moves beforehand. The valence-band top and the gap of 6.19 eV are DD-RSH-CAM's by our DFT code for the crystal's own cell, whose atoms were relaxed likewise, but on a k-mesh and with its symmetry kept. That widened the gap by 0.16 eV. DD-RSH-CAM's share of exact exchange falls from 100% at short range to 20% at long range, which is the inverse of the crystal's electronic permittivity, and is half way between at 0.3 Å. Where a band edge is made of d levels whose shell isn't full, DD-RSH-CAM's gap can be far too wide: by 1 to 3 eV in the monoxides from MnO to NiO (Liu et al., 2020, J. Phys.: Condens. Matter 32, 015502). In our tests it is 0.7 eV too wide in TiO₂, whose shell is empty, and in LiCoO₂, whose cobalt has no moment, it is 6.5 eV where HSE06 gives 4.2.", "At each structure's end our DFT code searched for a lower electronic state, with the net spin free. The atoms were held in that search, so it can miss a state that is lower only once they have moved. For the states that count it found none more than 0.03 eV lower.", "At a charge of −3 the defect was also relaxed from the structure and spin that it has in HSE06, which gave no clearly lower state that it holds tightly.", "With r²SCAN, VASP also relaxed the states that are stable or nearly so in a larger supercell, of 190 atoms whose images lie 13.7 Å apart, and corrected them likewise. That changed their energies by +0.25 eV at +6, +0.10 eV at +5, −0.04 eV at +4, −0.06 eV at +3, −0.02 eV at +2, +0.03 eV at +1, +0.06 eV at 0 and −0.05 eV at −2. DD-RSH-CAM wasn't run in that cell, and its energies at those charges are given the same changes. A still larger cell might move a level by up to as much again, either way. Any other charge takes the change of the nearest one that was repeated without a trapped carrier. Where its own electron is spread and not trapped, that state takes the change of the one without it.", "As the Fermi level rises through the gap, the defect's charge goes from +6 to +5, then +4, then +3, then +2, then −2, then −3, then −4. (+6/+5) lies 0.89 eV above the valence-band top and 5.31 eV below the conduction-band bottom. (+5/+4) lies 1.90 eV above the valence-band top and 4.30 eV below the conduction-band bottom. (+4/+3) lies 2.35 eV above the valence-band top and 3.84 eV below the conduction-band bottom. (+3/+2) lies 2.84 eV above the valence-band top and 3.35 eV below the conduction-band bottom. (+2/−2) lies 5.00 eV above the valence-band top and 1.20 eV below the conduction-band bottom. It takes more than one electron at once (negative U), and there the charge +1 lies 0.08 eV higher, 0 lies 0.17 eV higher and −1 lies 0.36 eV higher. (−2/−3) lies 5.38 eV above the valence-band top and 0.81 eV below the conduction-band bottom. (−3/−4) lies 5.66 eV above the valence-band top and 0.53 eV below the conduction-band bottom.", "Counting from the valence-band top, the study from r²SCAN's energies, in HSE06's gap of 5.0 eV, has (+6/+5) at 0.46 eV; (+5/+4) at 1.48 eV; (+4/+3) at 1.88 eV; (+3/+2) at 2.23 eV; (+2/−2) unsettled at 4.00 eV. That puts (+6/+5) 4.57 eV, (+5/+4) 3.55 eV, (+4/+3) 3.15 eV and (+3/+2) 2.80 eV below HSE06's conduction-band bottom.", "At a charge of +2, it has 6 O at 2.02 to 2.09 Å, where Li had 6 O at 2.10 to 2.27 Å, and lies 0.3 Å off the site. At a charge of +3, with one unpaired electron and 71% of the atoms' spin on one Ir, it has 6 O at 1.95 to 2.08 Å, where Li had 6 O at 2.10 to 2.27 Å, and lies 0.3 Å off the site. At a charge of +4, with two unpaired electrons and 63% of the atoms' spin on one Ir, it has 6 O at 1.85 to 2.02 Å, where Li had 6 O at 2.10 to 2.27 Å. At a charge of +5, with three unpaired electrons and 53% of the atoms' spin on one Ir, it has 6 O at 1.87 to 1.96 Å, where Li had 6 O at 2.10 to 2.27 Å. At a charge of +6, with two unpaired electrons and 74% of the atoms' spin on one Ir and two O, it has 6 O at 1.82 to 1.94 Å, where Li had 6 O at 2.10 to 2.27 Å, and lies 0.3 Å off the site.", "At a charge of 0 it can rearrange, but the best such structure that was found misses being stable by 0.17 eV where it comes nearest: it has 4 O at 2.05 to 2.09 Å, where Li had 6 O at 2.10 to 2.27 Å (of which 2 O are now 2.59 to 2.73 Å away), and lies 0.4 Å off the site, and one O atom has moved 0.8 Å away from the defect's site.", "The defect's own relaxation in DD-RSH-CAM gained 0.68 eV at +6, 0.56 eV at +5, 0.43 eV at +4, 0.26 eV at +3, 0.15 eV at +2, 0.39 eV at +1, 0.21 eV at 0, 0.41 eV at −1, 0.28 eV at −2, 0.59 eV at −3 and 0.39 eV at −4.", "At a charge of +3 the defect can capture an electron from the conduction-band bottom, which frees 3.35 eV. The atoms then move, by 1.7 amu^½ Å in mass-weighted distance, and give 0.98 eV to phonons, so the emission peaks at 2.38 eV. Of that relaxation, 0.35 eV is the correction for the cell's size, mostly for the ions' polarisation beyond it. The motion and its forces are only those within the cell. By the forces that set off that motion, the phonons' mean energy is 79 meV, and so the Huang–Rhys factor is 12. That makes the band 0.65 eV wide at half its height in the cold, and 0.69 eV at 300 K. The two states' parabolas cross 1.4 eV up, which is the classical barrier to capture without light. Any error in DD-RSH-CAM's gap passes into these energies. Stiff modes rule the phonons' mean energy, so the Huang–Rhys factor is a lower bound. This isn't the light of a transition within Ir's own d or f shells, which wasn't calculated. This hybrid's light, as it's calculated here, wasn't checked against measurement.", "Where Ir has a partly filled d or f shell, its levels are less sure, since its starting structures and spins come from semilocal functionals, and a hybrid too can misplace such a shell. At a charge of +6 the correction for the cell's size is 1.2 eV. It takes the charge as a point, and hasn't been tested here at so high a charge, so what rests on that state is less sure than usual. The search stops at a charge of +6, though the defect may have more electrons to lose. So a level may be missing where the Fermi level is low.", "In the study in r²SCAN, the last hole at a charge of +6 is bound hardly more deeply, if at all, than one that traps itself in the perfect crystal, which gains 0.74 eV with its self-interaction avoided. So it may belong or pass to the host, and that charge may not be stable.", "The search can miss holes that are trapped on separate anions, and the hybrid was given a further start for them only where its notes say so, on one choice of atoms. So a state with several holes may lie lower than any here, by some tenths of an eV or more, which would move or add levels on the valence band's side."]}, "run_times": ["HSE06 single point, with a search for lower states, in our DFT code, 2 runs (80 atoms): 141 to 359 s each on 8 vCPUs (AMD EPYC).", "HSE06 relaxation, with a search for lower states, in our DFT code, 14 runs (80 atoms): 281 to 3,499 s each on 8 vCPUs (AMD EPYC, Intel Xeon).", "HSE06 band edges of the host in our DFT code (10 atoms): 14 s on 16 vCPUs (AMD EPYC).", "HSE06 relaxation of the host's own cell in our DFT code (10 atoms): 31 s on 8 vCPUs (AMD EPYC).", "HSE06 band edges of the host in our DFT code (10 atoms): 104 s on 8 vCPUs (Intel Xeon).", "DD-RSH-CAM single point, with a search for lower states, in our DFT code, 2 runs (80 atoms): 298 to 384 s each on 8 vCPUs (AMD EPYC, Intel Xeon).", "DD-RSH-CAM relaxation, with a search for lower states, in our DFT code, 14 runs (80 atoms): 386 to 9,399 s each on 8 vCPUs (AMD EPYC, Intel Xeon).", "DD-RSH-CAM band edges of the host in our DFT code (10 atoms): 30 s on 16 vCPUs (AMD EPYC).", "DD-RSH-CAM relaxation of the host's own cell in our DFT code (10 atoms): 57 s on 8 vCPUs (AMD EPYC).", "DD-RSH-CAM band edges of the host in our DFT code (10 atoms): 84 s on 8 vCPUs (Intel Xeon).", "HSE06 single point of a reference in our DFT code, 2 runs (1 atoms): 10 to 20 s each on 8 vCPUs (AMD EPYC).", "r²SCAN single point, with a search for lower states, in our DFT code, 7 runs (80 atoms): 48 to 278 s each on 8 vCPUs (AMD EPYC, Intel Xeon).", "r²SCAN single point of a reference in our DFT code, 2 runs (1 atoms): 5 s each on 8 vCPUs (AMD EPYC, Intel Xeon).", "G₀W₀ of the host in our DFT code (10 atoms): 8 s on 16 vCPUs (AMD EPYC).", "G₀W₀ of a doped supercell in our DFT code (80 atoms): 53 s on 16 vCPUs (AMD EPYC)."]}